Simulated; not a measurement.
{"formula": "Fe2Pd8Te", "space_group": "C2/m", "property": "magnetic moments under pressure", "method": {"name": "r²SCAN, from cells of slightly less and more volume with the shape and atoms relaxed, at 0 K", "program": "dft", "known_error": "In our tests of r²SCAN on three strongly magnetic metals, the net moment's fall with pressure was within 12% of the measured one in two of them, but three times too small in YFe₂, and in 29 crystals whose d ln m/d ln V was 1 or more, another meta-GGA found no magnetic order in half, and typically differed by a factor of two in the rest."}, "notes": ["The values leave out spin–orbit coupling.", "The remaining notes are on the crystal's structure and ground state.", "r²SCAN can give a metal moments that are too large, or that the real one lacks, and can choose the wrong order."], "caution": "The crystal's structure or ground state is in some doubt; see the notes after the results.", "values": {"log_moment_slope_with_log_volume": 0.32, "hydrostatic_bulk_modulus_GPa": 155}, "structure": {"cell": {"a": 13.947, "b": 4.048, "c": 6.178, "beta": 105.6}, "sites": [["Fe", "4i", 0.2798, 0, 0.3462], ["Pd", "4i", 0.1007, 0, 0.4685], ["Pd", "4i", 0.1802, 0, 0.9247], ["Pd", "4i", 0.3416, 0, 0.7724], ["Pd", "4i", 0.4558, 0, 0.2669], ["Te", "2a", 0, 0, 0]], "relaxed_in": "r²SCAN", "starting_structure": "a calculated one from the Alexandria database"}, "ground_state": {"method": "r²SCAN", "program": "dft", "energy_above_hull_meV_per_atom": 39, "magnetic_order": "ferromagnetic", "kind_of_order_is_decided_in_this_method": false}, "notes_on_the_results": {"notes": ["With 2% less and more volume (steps of 0.02 in ln V), and the shape and atoms relaxed, in the same magnetic order, the pressure changes by +3.27 and −2.91 GPa, which is a bulk modulus of 155 GPa. Each 1% of volume changes a by 0.33%, b by 0.32% and c by 0.33%, and the angles too.", "The integral of the spin density's size, which is 0.84 μB per atom, changes by −0.64% when squeezed and by +0.65% when stretched, so d ln m/d ln V is 0.32. The net moment changes by −0.066 and +0.071 μB per formula unit.", "The remaining notes are on the crystal's structure and ground state.", "The magnetic order is undecided, since the lowest states are too close to rank with confidence."]}, "run_times": {"this_property": ["r²SCAN relaxation in a fixed cell, 9 runs (11 atoms, 576 k-points, spin-polarised): from 29 s (1 step) to 2.5 min (3 steps) on 16 vCPUs, summing to 16 min."]}}